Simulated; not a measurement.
{"formula": "FePaTcO6", "space_group": "P-31c", "property": "a calculation that gave no result", "of": {"calculation": "magnetocrystalline anisotropy", "settings": {"functional": "r2SCAN", "self-consistent": true}}, "method": {"name": "magnetocrystalline anisotropy, for the crystal as relaxed in r²SCAN+U (U = 2.5 eV on Fe)", "program": "dft"}, "notes": ["The remaining notes are on the crystal's structure and ground state.", "Few compounds of Pa have been made, so a missing competing phase is likelier than usual.", "r²SCAN+U can choose the wrong magnetic order, or give one to a crystal that really has none."], "caution": "The crystal's structure or ground state is in some doubt; see the notes after the results.", "structure": {"cell": {"a": 5.349, "c": 8.702}, "sites": [["Fe", "2b", 0, 0, 0], ["Pa", "2c", "1/3", "2/3", 0.25], ["Tc", "2d", "2/3", "1/3", 0.25], ["O", "12i", 0.0251, 0.3419, 0.6261]], "relaxed_in": "r²SCAN+U (U = 2.5 eV on Fe)", "starting_structure": "a calculated one from the Alexandria database"}, "ground_state": {"method": "r²SCAN+U", "program": "dft", "energy_above_hull_meV_per_atom": 151, "magnetic_order": "ferrimagnetic"}, "notes_on_the_results": {"notes": ["The anisotropy is not settled, since the spins' response to spin–orbit coupling comes out unstable. An unstable response may be the method's fault, or the calculated collinear order may be no minimum.", "The remaining notes are on the crystal's structure and ground state.", "The crystal has moments on Tc, which has no U, and in our tests on such compounds the gap in r²SCAN+U was typically a third of HSE06's."]}, "run_times": {"this_calculation": ["r²SCAN single point with force-theorem magnetic anisotropy, stopped by an error, 3 runs (18 atoms, 48 k-points, spin-polarised): 13 to 51 s each on 16 vCPUs, summing to 81 s."]}}